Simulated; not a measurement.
{"formula": "Cr2N", "space_group": "P-31m", "property": "a calculation that gave no result", "of": {"calculation": "the spins' linear response", "settings": {"transition": "Néel", "functional": "r2SCAN"}}, "method": {"name": "the spins' linear response, for the crystal as relaxed in r²SCAN", "program": "dft"}, "notes": ["The remaining notes are on the crystal's structure and ground state.", "A real form can lie above another if it is made at high pressure or temperature. DFT can also misrank two forms, as r²SCAN puts rutile above anatase, and hcp Co above bcc.", "r²SCAN can give a metal moments that are too large, or that the real one lacks, and can choose the wrong order.", "r²SCAN puts the magnetic metals Cr, Fe and Co too low in energy beside many of their compounds, so this crystal's energy above the hull may be too high."], "caution": "The crystal's structure or ground state is in some doubt; see the notes after the results.", "structure": {"cell": {"a": 4.852, "c": 4.534}, "sites": [["Cr", "6k", 0.3352, 0, 0.2455], ["N", "1a", 0, 0, 0], ["N", "2d", "1/3", "2/3", 0.5]], "relaxed_in": "r²SCAN", "starting_structure": "a measured one from the Crystallography Open Database"}, "ground_state": {"method": "r²SCAN", "program": "dft", "energy_above_hull_meV_per_atom": 138, "magnetic_order": "antiferromagnetic"}, "notes_on_the_results": {"notes": ["The calculation in r²SCAN gave no ordering temperature. The response didn't end in the time that it was given, so there are no values.", "The remaining notes are on the crystal's structure and ground state.", "Another structure of this formula, one built by analogy with a form of Mn₂N, in space group Pbcn, lies 11 meV per atom below the crystal.", "In its magnetic order, a distortion strains the crystal by up to 1.1% and shifts atoms by up to 0.08 Å, which is averaged out in the structure that is given."]}, "run_times": {"this_calculation": ["r²SCAN single point (18 atoms, 90 k-points, spin-polarised, light settings): 7 s on 16 vCPUs (AMD EPYC).", "r²SCAN single point with exchange couplings, unfinished (18 atoms, 550 k-points, spin-polarised): 5.0 h on 32 vCPUs (AMD EPYC).", "Together these used 160 vCPU-hours."]}}